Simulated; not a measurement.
{"formula": "Y(HSeO3)(SeO3)·2H2O", "space_group": "P2_12_12_1", "property": "orbital make-up of the electronic states", "method": {"name": "r²SCAN+rVV10, with Löwdin's projections of the states", "program": "our DFT code", "known_error": "In our tests on 61 crystals, our DFT code and VASP agreed within 0.05 eV on a centre and 1 point on a share nine times in ten, but another choice of orbitals often changes a share by 10 to 60% of itself, and typically moves a centre by 0.1 eV, or by 0.3 for an early metal's d and 0.7 for a metal's p."}, "notes": ["Our DFT code projects the states on free atoms' orbitals, made orthogonal by Löwdin's method, and our own script averages over energy, so counts and shares are approximate.", "A shell's centre is the mean energy of the middle 80% of its filled states, over all its element's atoms, and its marks are the means around their 10% and 90% points. Its count includes its share of the bonds, so a formally empty shell has one too.", "What a shell has below the lowest energy that is counted, as in the 2s bands of N, O and F, is left out, so its count can be short.", "Energies are from the valence-band top, and states are counted down to −12 eV. A shell may have gaps between its marks, so its centre is a mean and needn't be a level. Weight in a distant band can pull a mark far out, and the centre too.", "The shares of the highest filled and the lowest empty state are means over any states that are degenerate with them. Those within 0.3 eV can differ, since a flatter band nearby can outweigh that state.", "The rest of the states lies in shells that aren't named, such as most elements' outer s, or in no orbital, as between the atoms. Most metals' empty p shells aren't projected on, so their neighbours' counts and shares take in part of that weight.", "The d shell of Y is wide enough to take in part of the neighbours' states, so its weight in the filled states can be too high.", "These states are calculated without spin–orbit coupling, which would split Se 4p.", "The remaining notes are on the crystal's structure and ground state.", "The gap in r²SCAN+rVV10 is typically 20 to 30% too narrow, by our tests."], "structure": {"cell": {"a": 6.558, "b": 6.874, "c": 15.908}, "sites": [["Y", "4a", 0.124, 0.1176, 0.2163], ["H", "4a", 0.0246, 0.4265, 0.0986], ["H", "4a", 0.0456, 0.253, 0.8966], ["H", "4a", 0.106, 0.2583, 0.0375], ["H", "4a", 0.1889, 0.1683, 0.5488], ["H", "4a", 0.1815, 0.0759, 0.9167], ["Se", "4a", 0.1299, 0.3242, 0.4242], ["Se", "4a", 0.1528, 0.3777, 0.727], ["O", "4a", 0.0323, 0.8883, 0.6993], ["O", "4a", 0.0608, 0.2082, 0.5192], ["O", "4a", 0.105, 0.9071, 0.0993], ["O", "4a", 0.0871, 0.1674, 0.9423], ["O", "4a", 0.1093, 0.3099, 0.0959], ["O", "4a", 0.1459, 0.1204, 0.3639], ["O", "4a", 0.1866, 0.4396, 0.2596], ["O", "4a", 0.192, 0.7992, 0.2663]], "relaxed_in": "r²SCAN+rVV10", "starting_structure": "a measured one from the Crystallography Open Database"}, "values": {"filled_shells": {"Y 4d": {"electrons_per_atom": 1.1, "centre_eV": -3.1, "lower_mark_eV": -6.5, "upper_mark_eV": -1.0}, "H 1s": {"electrons_per_atom": 0.4, "centre_eV": -6.32, "lower_mark_eV": -7.6, "upper_mark_eV": -3.4}, "Se 4p": {"electrons_per_atom": 2.1, "centre_eV": -4.5, "lower_mark_eV": -6.6, "upper_mark_eV": -0.9}, "O 2p": {"electrons_per_atom": 4.9, "centre_eV": -2.59, "lower_mark_eV": -6.3, "upper_mark_eV": -0.5}}, "shares_within_0.3_eV_of_the_valence_band_top_percent": {"O 2p": 78, "Se 4p": 11, "Y 4d": 1, "the rest": 11}, "shares_within_0.3_eV_of_the_conduction_band_bottom_percent": {"Se 4p": 52, "O 2p": 22, "Y 4d": 7, "H 1s": 2, "the rest": 17}, "shares_of_the_highest_filled_state_percent": {"O 2p": 74, "Se 4p": 13, "the rest": 12}, "shares_of_the_lowest_empty_state_percent": {"Se 4p": 50, "O 2p": 21, "Y 4d": 12, "H 1s": 1, "the rest": 17}}, "ground_state": {"method": "r²SCAN+rVV10", "program": "our DFT code", "energy_above_hull_meV_per_atom": 0, "magnetic_order": "none"}, "run_times": {"this_property": ["Our DFT code, r²SCAN+rVV10 single point with density of states (64 atoms, 48 k-points, 288-point k-mesh for the density of states): 5.2 min on 16 vCPUs (AMD EPYC)."]}}